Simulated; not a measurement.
{"series": "Ions by the loss of I from SnClₙI, in the gas", "what_changes": "the number of Cl ligands, n", "about": "These values are gathered from the members' own records, and the series may have further members that aren't given here. A pair of members is compared in the methods that have both. The methods disagree on it if two put it in opposite orders, each by more than any stated margin, and it's otherwise too close to tell if one is within that margin. Signs are counted likewise. A percentage is null where the mean size is within the margin. Agreement between methods doesn't show that they're right.", "quantities": [{"quantity": "the threshold at 0 K of dissociative attachment, with the electron on what is lost, in eV", "methods_and_checks": ["A threshold is the least energy that an electron has to bring for the parts at rest, with no barrier or resonance calculated, and a negative one means that the step gives out energy. Single points in PySCF, in a triple-zeta basis with diffuse functions (quadruple zeta for CCSD(T)), on ωB97X-D3(BJ) structures, with a shared spin–orbit shift and, unless the value is vertical, zero-point energy. A member may never have been made. Each ion has the lowest form that any start reached. Other isomers weren't searched for, and may lie lower. Thresholds of attachment aren't checked against measurements."], "members": [{"member": "e⁻ + SnI → Sn + I⁻", "note": "One determinant may give only part of the spin–orbit lowering of the free Sn, so thresholds that produce it may be too high.", "ωB97M-V": -0.26, "PBE0-D3(BJ)": -0.13, "r²SCAN-D4": -0.15, "B2GP-PLYP-D3(BJ)": -0.09, "CCSD(T)": -0.27}, {"member": "e⁻ + SnClI → SnCl + I⁻", "ωB97M-V": -0.34, "PBE0-D3(BJ)": -0.21, "r²SCAN-D4": -0.25, "B2GP-PLYP-D3(BJ)": -0.14, "CCSD(T)": -0.29}, {"member": "e⁻ + SnCl2I → SnCl2 + I⁻", "ωB97M-V": -2.24, "PBE0-D3(BJ)": -2.07, "r²SCAN-D4": -2.06, "B2GP-PLYP-D3(BJ)": -2.15, "CCSD(T)": -2.26}, {"member": "e⁻ + SnCl3I → SnCl3 + I⁻", "ωB97M-V": -0.59, "PBE0-D3(BJ)": -0.56, "r²SCAN-D4": -0.67, "B2GP-PLYP-D3(BJ)": -0.46, "CCSD(T)": -0.51}], "agreement": {"margin": 0.05, "all methods": {"on_each_member's_sign": {"agree": 4, "disagree": 0}, "on_each_pair's_order": {"agree": 5, "disagree": 0, "too_close_to_tell": 1}}, "PBE0-D3(BJ) against ωB97M-V": {"on_each_member's_sign": {"agree": 4, "disagree": 0}, "on_each_pair's_order": {"agree": 6, "disagree": 0}, "mean_difference": 0.115, "mean_absolute_difference_as_percent_of_the_mean_size": 13.4, "mean_absolute_difference_in_changes_between_members_as_percent_of_their_mean_size": 6.8}, "r²SCAN-D4 against ωB97M-V": {"on_each_member's_sign": {"agree": 4, "disagree": 0}, "on_each_pair's_order": {"agree": 6, "disagree": 0}, "mean_difference": 0.075, "mean_absolute_difference_as_percent_of_the_mean_size": 13.4, "mean_absolute_difference_in_changes_between_members_as_percent_of_their_mean_size": 12.9}, "B2GP-PLYP-D3(BJ) against ωB97M-V": {"on_each_member's_sign": {"agree": 4, "disagree": 0}, "on_each_pair's_order": {"agree": 5, "disagree": 0, "too_close_to_tell": 1}, "mean_difference": 0.148, "mean_absolute_difference_as_percent_of_the_mean_size": 17.2, "mean_absolute_difference_in_changes_between_members_as_percent_of_their_mean_size": 6.0}, "CCSD(T) against ωB97M-V": {"on_each_member's_sign": {"agree": 4, "disagree": 0}, "on_each_pair's_order": {"agree": 5, "disagree": 0, "too_close_to_tell": 1}, "mean_difference": 0.025, "mean_absolute_difference_as_percent_of_the_mean_size": 4.7, "mean_absolute_difference_in_changes_between_members_as_percent_of_their_mean_size": 5.8}}}, {"quantity": "the threshold at 0 K of dissociative ionisation, in eV", "methods_and_checks": ["A threshold is the least energy that an electron has to bring for the parts at rest, with no barrier or resonance calculated, and a negative one means that the step gives out energy. Single points in PySCF, in a triple-zeta basis with diffuse functions (quadruple zeta for CCSD(T)), on ωB97X-D3(BJ) structures, with a shared spin–orbit shift and, unless the value is vertical, zero-point energy. A member may never have been made. Each ion has the lowest form that any start reached. Other isomers weren't searched for, and may lie lower. The check that follows covers only the members that are marked as within it. On 16 measured thresholds of dissociative ionisation (of halomethanes, three hydrides and three carbonyls), ωB97M-V is off by a mean of 0.25 eV (2.1%), which passes the limit of 3% that was set beforehand, as do its trends."], "members": [{"member": "e⁻ + SnI → Sn⁺ + I + 2 e⁻", "ωB97M-V": 9.7, "PBE0-D3(BJ)": 9.99, "r²SCAN-D4": 10.11, "B2GP-PLYP-D3(BJ)": 9.89, "CCSD(T)": 9.8}, {"member": "e⁻ + SnClI → SnCl⁺ + I + 2 e⁻", "ωB97M-V": 9.74, "PBE0-D3(BJ)": 9.95, "r²SCAN-D4": 10.0, "B2GP-PLYP-D3(BJ)": 9.9, "CCSD(T)": 9.81}, {"member": "e⁻ + SnCl2I → SnCl2⁺ + I + 2 e⁻", "ωB97M-V": 10.63, "PBE0-D3(BJ)": 10.75, "r²SCAN-D4": 10.77, "B2GP-PLYP-D3(BJ)": 10.74, "CCSD(T)": 10.69}, {"member": "e⁻ + SnCl3I → SnCl3⁺ + I + 2 e⁻", "ωB97M-V": 11.01, "PBE0-D3(BJ)": 11.1, "r²SCAN-D4": 11.11, "B2GP-PLYP-D3(BJ)": 11.13, "CCSD(T)": 11.08}], "agreement": {"margin": 0.05, "all methods": {"on_each_member's_sign": {"agree": 4, "disagree": 0}, "on_each_pair's_order": {"agree": 5, "disagree": 0, "too_close_to_tell": 1}}, "PBE0-D3(BJ) against ωB97M-V": {"on_each_member's_sign": {"agree": 4, "disagree": 0}, "on_each_pair's_order": {"agree": 5, "disagree": 0, "too_close_to_tell": 1}, "mean_difference": 0.177, "mean_absolute_difference_as_percent_of_the_mean_size": 1.7, "mean_absolute_difference_in_changes_between_members_as_percent_of_their_mean_size": 14.3}, "r²SCAN-D4 against ωB97M-V": {"on_each_member's_sign": {"agree": 4, "disagree": 0}, "on_each_pair's_order": {"agree": 5, "disagree": 0, "too_close_to_tell": 1}, "mean_difference": 0.227, "mean_absolute_difference_as_percent_of_the_mean_size": 2.2, "mean_absolute_difference_in_changes_between_members_as_percent_of_their_mean_size": 21.8}, "B2GP-PLYP-D3(BJ) against ωB97M-V": {"on_each_member's_sign": {"agree": 4, "disagree": 0}, "on_each_pair's_order": {"agree": 5, "disagree": 0, "too_close_to_tell": 1}, "mean_difference": 0.145, "mean_absolute_difference_as_percent_of_the_mean_size": 1.4, "mean_absolute_difference_in_changes_between_members_as_percent_of_their_mean_size": 5.8}, "CCSD(T) against ωB97M-V": {"on_each_member's_sign": {"agree": 4, "disagree": 0}, "on_each_pair's_order": {"agree": 5, "disagree": 0, "too_close_to_tell": 1}, "mean_difference": 0.075, "mean_absolute_difference_as_percent_of_the_mean_size": 0.7, "mean_absolute_difference_in_changes_between_members_as_percent_of_their_mean_size": 2.5}}}, {"quantity": "the threshold at 0 K of dissociative attachment, with the electron on what remains, in eV", "methods_and_checks": ["A threshold is the least energy that an electron has to bring for the parts at rest, with no barrier or resonance calculated, and a negative one means that the step gives out energy. Single points in PySCF, in a triple-zeta basis with diffuse functions (quadruple zeta for CCSD(T)), on ωB97X-D3(BJ) structures, with a shared spin–orbit shift and, unless the value is vertical, zero-point energy. A member may never have been made. Each ion has the lowest form that any start reached. Other isomers weren't searched for, and may lie lower. Thresholds of attachment aren't checked against measurements."], "members": [{"member": "e⁻ + SnI → Sn⁻ + I", "ωB97M-V": 1.55, "PBE0-D3(BJ)": 1.58, "r²SCAN-D4": 1.5, "B2GP-PLYP-D3(BJ)": 1.71, "CCSD(T)": 1.43}, {"member": "e⁻ + SnClI → SnCl⁻ + I", "ωB97M-V": 1.28, "PBE0-D3(BJ)": 1.38, "r²SCAN-D4": 1.31, "B2GP-PLYP-D3(BJ)": 1.47, "CCSD(T)": 1.28}, {"member": "e⁻ + SnCl2I → SnCl2⁻ + I", "ωB97M-V": -0.91, "PBE0-D3(BJ)": -0.71, "r²SCAN-D4": -0.71, "B2GP-PLYP-D3(BJ)": -0.79, "CCSD(T)": -0.9}, {"member": "e⁻ + SnCl3I → SnCl3⁻ + I", "ωB97M-V": -1.75, "PBE0-D3(BJ)": -1.58, "r²SCAN-D4": -1.64, "B2GP-PLYP-D3(BJ)": -1.68, "CCSD(T)": -1.7}], "agreement": {"margin": 0.05, "all methods": {"on_each_member's_sign": {"agree": 4, "disagree": 0}, "on_each_pair's_order": {"agree": 6, "disagree": 0}}, "PBE0-D3(BJ) against ωB97M-V": {"on_each_member's_sign": {"agree": 4, "disagree": 0}, "on_each_pair's_order": {"agree": 6, "disagree": 0}, "mean_difference": 0.125, "mean_absolute_difference_as_percent_of_the_mean_size": 9.1, "mean_absolute_difference_in_changes_between_members_as_percent_of_their_mean_size": 4.8}, "r²SCAN-D4 against ωB97M-V": {"on_each_member's_sign": {"agree": 4, "disagree": 0}, "on_each_pair's_order": {"agree": 6, "disagree": 0}, "mean_difference": 0.0725, "mean_absolute_difference_as_percent_of_the_mean_size": 7.1, "mean_absolute_difference_in_changes_between_members_as_percent_of_their_mean_size": 6.9}, "B2GP-PLYP-D3(BJ) against ωB97M-V": {"on_each_member's_sign": {"agree": 4, "disagree": 0}, "on_each_pair's_order": {"agree": 6, "disagree": 0}, "mean_difference": 0.135, "mean_absolute_difference_as_percent_of_the_mean_size": 9.8, "mean_absolute_difference_in_changes_between_members_as_percent_of_their_mean_size": 3.3}, "CCSD(T) against ωB97M-V": {"on_each_member's_sign": {"agree": 4, "disagree": 0}, "on_each_pair's_order": {"agree": 6, "disagree": 0}, "mean_difference": -0.015, "mean_absolute_difference_as_percent_of_the_mean_size": 3.3, "mean_absolute_difference_in_changes_between_members_as_percent_of_their_mean_size": 4.3}}}]}